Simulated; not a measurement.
{"formula": "Nb2CAs", "space_group": "P6_3/mmc", "property": "sound speeds, the Debye temperature, and rough estimates of the thermal conductivity", "method": {"name": "Christoffel's equation for sound, starting from the crystal as relaxed in RPBE", "program": "dft", "run_in": "RPBE", "by_quantity": ["Debye temperature, longitudinal speed of sound, transverse speed of sound: RPBE, from the elastic constants"], "in_general": "The elastic constants, from strained cells in the ground state's own method, give the speeds and the Debye temperature. Cahill's model gives the conductivity of a glass, and Slack's formula a rough one for the crystal, with no scattering calculated and the anharmonicity guessed from Poisson's ratio. In our test on 51 measured crystals, with r²SCAN's elastic constants, Slack's was typically off by a factor of 2.6, either way. The ground state's own program gives the stresses. Our own scripts fit the elastic constants to them, and apply the published formulas."}, "structure": {"cell": {"a": 3.352, "c": 12.05}, "sites": [["Nb", "4f", "1/3", "2/3", 0.5939], ["C", "2a", 0, 0, 0], ["As", "2c", "1/3", "2/3", 0.25]], "relaxed_in": "RPBE", "starting_structure": "a calculated one from the Materials Project"}, "values": {"longitudinal_sound_speed_of_a_polycrystal_in_km/s": 6.75, "shear_sound_speed_of_a_polycrystal_in_km/s": 3.89, "Debye_mean_of_the_sound_speeds_in_km/s": 4.29, "highest_sound_speed_in_any_direction_in_km/s": 7.13, "lowest_sound_speed_in_any_direction_in_km/s": 3.34, "acoustic_impedance_of_a_polycrystal_in_MRayl": 52.2, "Debye_temperature_from_the_elastic_constants_in_K": 522, "least_lattice_thermal_conductivity_at_300_K_by_Cahill's_model_in_W/(m_K)": 1.12, "lattice_thermal_conductivity_at_300_K_by_Slack's_formula_in_W/(m_K)": null}, "notes_on_the_results": {"notes": ["Sound, from the elastic constants by the DFT code's RPBE: in a polycrystal 6.75 km/s lengthwise and 3.89 in shear, from a bulk modulus of 196 GPa, a shear modulus of 117 GPa and a density of 7.73 g/cm³. Its acoustic impedance is 52.2 MRayl.", "The three waves' speeds in km/s are 6.41, 4.49 and 3.70 along a; 6.50, 4.49 and 4.49 along c. Over all directions they range from 3.34 to 7.13.", "Debye temperature: 522 K, from a mean speed of 4.29 km/s, which is over the single crystal's directions and weights the slowest waves most.", "Cahill's model gives 1.12 W/(m K) at 300 K for the conductivity that its lattice would have as a glass, which is roughly the least that it could have.", "In RPBE it is a metal, whose electrons carry and scatter heat, so Slack's estimate is left out."]}, "run_times": {"this_calculation": ["RPBE relaxation in a fixed cell for the elastic constants, 4 runs (8 atoms, 2,400 k-points): from 7 s (3 steps) to 74 s (5 steps) on 16 vCPUs, summing to 2.2 min."]}}